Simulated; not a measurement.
{"formula": "MgFe2O4", "space_group": "Imma", "property": "the optical frequencies, with the atoms that move in each", "method": {"name": "lattice dynamics at Γ, starting from the crystal as relaxed in BLYP", "program": "our DFT code", "run_in": "BLYP", "as_run": ["Our DFT code calculated the vibrations at Γ by perturbation theory in BLYP, for the relaxed crystal, in its magnetic order."], "in_general": "The harmonic frequencies at the zone centre of the primitive cell are calculated in the ground state's own method and magnetic order, for a metal or an insulator. They leave out the longitudinal shift, anharmonicity and the rest of the zone, so they can't show that a crystal is stable. Against 15 or more crystals' measurements, r²SCAN's and HSE06's highest frequency was typically 2 or 3% off, more if soft. Our DFT code gives the force constants, or VASP the forces on displaced atoms, from which our own scripts take them. The scripts impose the crystal's symmetry and the acoustic sum rule, and find the modes.", "caveats": ["The ground state's runs didn't search the filling of the open d or f shell, so a state of lower energy, perhaps with a gap, may have been missed.", "The real crystal is a cubic spinel that is mostly inverse, with Mg and Fe mixed on the octahedral sites. This is an ordered model of the wholly inverse one, in Imma, whose a and b axes lie at 45° to the cube's."]}, "notes": ["Our DFT code calculated the vibrations at Γ by perturbation theory in BLYP, for the relaxed crystal, in its magnetic order."], "structure": {"cell": {"a": 5.978, "b": 6.046, "c": 8.407}, "sites": [["Mg", "4a", 0, 0, 0], ["Fe", "4c", 0.25, 0.25, 0.25], ["Fe", "4e", 0, 0.25, 0.6208], ["O", "8h", 0, 0.0104, 0.2509], ["O", "8i", 0.241, 0.25, 0.0144]], "relaxed_in": "BLYP", "starting_structure": "a guess, made by putting its elements into the structure of NiFe2O4 from the Materials Project"}, "values": {"lowest_optical_vibration_at_Γ_in_cm⁻¹": 81, "highest_vibration_at_Γ_without_the_longitudinal_shift_in_cm⁻¹": 587}, "notes_on_the_results": {"notes": ["Optical vibrations at Γ in cm⁻¹, each with the element that has the largest share of its kinetic energy: 81 (95% Fe), 105 (78% Fe), 168 (86% Fe), 173 (57% Mg), 194 (78% Fe), 197 (76% Fe), 197 (75% Fe), 209 (73% Fe), 231 (46% Fe), 242 (100% O), 244 (57% Mg), 247 (64% Fe), 253 (71% O), 275 (100% O), 284 (100% O), 301 (100% O), 316 (100% O), 331 (57% O), 332 (53% O), 346 (64% O), 358 (61% O), 365 (56% Mg), 369 (49% O), 392 (48% Fe), 395 (54% Mg), 409 (83% O), 418 (79% O), 420 (80% O), 439 (67% Mg), 448 (97% O), 464 (82% O), 471 (85% O), 477 (86% O), 483 (88% O), 498 (95% O), 503 (96% O), 506 (96% O), 580 (100% O), 587 (100% O).", "Each element's frequency in cm⁻¹, if one of its atoms moved in every primitive cell, all in step, with the other atoms held, as a root mean square over sites and directions: Mg 324, Fe 248 and O 398. The root mean square of all the frequencies at Γ, with the three acoustic ones as zero, is 351 cm⁻¹."]}, "run_times": {"this_calculation": ["Our DFT code, BLYP DFPT Γ-point phonons with their ground state (14 atoms, 576 k-points, spin-polarised): 33 min on 16 vCPUs (AMD EPYC)."]}}